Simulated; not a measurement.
{"formula": "TlScSnTe3", "space_group": "P2_1/m", "property": "electric field gradients and quadrupole couplings", "method": {"name": "r²SCAN+rVV10", "program": "dft", "known_error": "In our tests on 74 crystals, 83 quadrupole couplings of various elements lay typically 10% from the measured ones, and within 25% four times in five, though small ones can be far off."}, "notes": ["The gradients are for atoms at rest. Vzz is the tensor's principal value of largest size. A coupling is the size of eQVzz/h, for the isotope's tabulated quadrupole moment Q (Stone, IAEA, INDC(NDS)-0833, 2021). A site's number counts its element's sites in the structure's order.", "Spin–orbit coupling is left out, which can move the gradients at and beside Tl, Sn and Te. In our tests it moved some heavy elements' by next to nothing, and Bi's in Bi₂Se₃ by over half.", "We haven't compared a gradient at Tl with measurement, so the known error doesn't cover it.", "The remaining notes are on the crystal's structure and ground state.", "The ground state's two gaps alone don't show whether spin–orbit coupling has inverted the bands.", "With spin–orbit coupling a gap in r²SCAN+rVV10 is usually too narrow, unless the bands are inverted, so it needn't be nearer the real one than the gap without."], "caution": "The crystal's structure or ground state is in some doubt; see the notes after the results.", "values": {"sites": {"Tl": {"Vzz_1e21_V_per_m2": 12.3, "asymmetry": 0.58}, "Sc": {"Vzz_1e21_V_per_m2": -1.38, "asymmetry": 0.08, "Vzz_axis": "towards a neighbouring Te", "isotope": "45Sc", "quadrupole_coupling_size_MHz": 7.32, "highest_NQR_line_MHz": 1.57}, "Sn": {"Vzz_1e21_V_per_m2": -7.89, "asymmetry": 0.76}, "Te1": {"Vzz_1e21_V_per_m2": 30.3, "asymmetry": 0.07}, "Te2": {"Vzz_1e21_V_per_m2": -9.07, "asymmetry": 0.43}, "Te3": {"Vzz_1e21_V_per_m2": -25.1, "asymmetry": 0.41}}}, "structure": {"cell": {"a": 9.497, "b": 4.26, "c": 9.804, "beta": 102.12}, "sites": [["Tl", "2e", 0.1761, 0.25, 0.2017], ["Sc", "2e", 0.6388, 0.25, 0.1559], ["Sn", "2e", 0.1288, 0.25, 0.5394], ["Te", "2e", 0.1374, 0.25, 0.8362], ["Te", "2e", 0.5749, 0.25, 0.8548], ["Te", "2e", 0.6613, 0.25, 0.4605]], "relaxed_in": "r²SCAN+rVV10", "starting_structure": "a calculated one from the Alexandria database"}, "ground_state": {"method": "r²SCAN+rVV10", "program": "dft", "energy_above_hull_meV_per_atom": 31, "magnetic_order": "none"}, "notes_on_the_results": {"notes": ["The remaining notes are on the crystal's structure and ground state.", "In r²SCAN+rVV10, a gap as narrow as this crystal's is often half the real one, or less."]}, "run_times": {"this_property": ["r²SCAN+rVV10 single point with electric field gradients (12 atoms, 100 k-points): 13 s on 16 vCPUs (Intel Xeon)."]}}